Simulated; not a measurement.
{"formula": "La3Zn4Ga2", "space_group": "C2/m", "property": "relaxed structure and formation energy", "method": {"name": "r²SCAN", "program": "dft", "known_error": "On alloys and other crystals with few anions or none in our tests, it missed measured formation enthalpies by 0.05 eV per atom and volumes by 1.5% on average. Its competing phases and elements may have used any of our builds. Put on one zero, their energies agreed within 0.13 meV per atom in nine of ten, but about one magnetic run in fifty ended in another state."}, "notes": ["A learned potential took the relaxation's first steps, and DFT finished it. No distortion of lower symmetry was looked for, except any that an order of spins or orbitals brings, so the crystal may be unstable against one.", "The hull is built from a list of measured and predicted phases of these elements, in the same method. Most of those were relaxed by a learned potential and then loosely by DFT, which in a few left the potential's cell as it was.", "The states at the Fermi level are averaged over about 0.1 eV.", "A label such as La1 counts that element's sites, in the structure's order.", "The formation energy is relative to double hcp La, hcp Zn and α-Ga.", "Our list of phases has no other structure of this formula, so none was compared."], "caution": "Some of these results are doubtful; see the notes after them.", "structure": {"cell": {"a": 11.102, "b": 4.519, "c": 8.802, "beta": 108.32}, "sites": [["La", "2a", 0, 0, 0], ["La", "4i", 0.3314, 0, 0.3329], ["Zn", "4i", 0.0574, 0, 0.3925], ["Zn", "4i", 0.2841, 0, 0.9519], ["Ga", "4i", 0.3934, 0, 0.7261]], "relaxed_in": "r²SCAN", "before_relaxation": {"source": "a calculated one from the Alexandria database", "space_group": "C2/m", "cell": {"a": 11.031, "b": 4.599, "c": 8.838, "beta": 110.56}, "sites": [["La", "2a", 0, 0, 0], ["La", "4i", 0.3346, 0, 0.33], ["Zn", "4i", 0.0679, 0, 0.4022], ["Zn", "4i", 0.2848, 0, 0.9528], ["Ga", "4i", 0.3844, 0, 0.7184]]}}, "values": {"formation_energy_eV_per_atom": -0.523, "energy_above_hull_meV_per_atom": 28, "cohesive_energy_eV_per_atom": 3.12, "band_gap_eV": 0.0, "states_at_fermi_level_per_eV_per_atom": 0.59, "unenhanced_sommerfeld_coefficient_mJ_per_K2_per_mol_of_atoms": 1.38, "density_g_per_cm3": 6.48, "volume_Å3_per_atom": 23.29, "magnetic_order": "ferromagnetic", "kind_of_order_is_decided_in_this_method": true, "net_moment_μB_per_formula_unit": 1.13, "dimensions_of_bonding": 3, "is_polar": false, "nearest_neighbours_Å": {"Zn–Zn": 2.59, "Zn–Ga": 2.62, "La–Zn": 3.22}, "neighbours": {"La1": "8 Zn (4 at 3.22 and 4 at 3.31 Å), 4 Ga at 3.24 Å and 2 La at 3.92 Å", "La2": "8 Zn at 3.23 to 3.32 Å, 4 Ga (1 at 3.26, 2 at 3.29 and 1 at 3.31 Å) and 2 La at 3.92 and 3.97 Å", "Zn1": "1 Zn at 2.59 Å, 2 Ga at 2.62 Å and 6 La (3 at 3.25, 2 at 3.29 and 1 at 3.31 Å)", "Zn2": "2 Zn at 2.61 Å, 1 Ga at 2.63 Å and 6 La at 3.22 to 3.32 Å", "Ga": "3 Zn (2 at 2.62 and 1 at 2.63 Å) and 6 La at 3.24 to 3.31 Å"}, "lowest_mixture_of_other_formulas": [{"formula": "LaZnGa", "space_group": "P6_3mc", "share_of_atoms": 0.667, "formation_energy_eV_per_atom": -0.627, "structure_is_by_analogy": true}, {"formula": "LaZn2", "space_group": "Imma", "share_of_atoms": 0.333, "formation_energy_eV_per_atom": -0.4, "structure_is_from": "the Materials Project"}], "energy_above_that_mixture_meV_per_atom": 28}, "notes_on_the_results": {"notes": ["The relaxed crystal is itself among the listed phases, one from Alexandria.", "DFT often gives a metal weak moments that the real one lacks, so this one's may not be real."]}, "run_times": {"relaxation_and_ground_state": ["The learned potential PET-MAD, first guess at the structure, which DFT may not use (9 atoms): 11 s on 4 vCPUs (Intel Xeon).", "r²SCAN single point, 2 runs (9 atoms): 10 s (180 k-points, light settings) and 23 s (50 k-points, spin-polarised) on 4 vCPUs (AMD EPYC).", "r²SCAN single point, 11 runs: from 9 s (9 atoms, 180 k-points, spin-polarised, light settings) to 37 s (9 atoms, 480 k-points, spin-polarised) on 16 vCPUs (AMD EPYC), summing to 3.2 min.", "r²SCAN relaxation, 3 runs (9 atoms): from 13 s (192 k-points, 5 steps) to 27 s (200 k-points, spin-polarised, 6 steps) on 16 vCPUs (AMD EPYC), summing to 65 s.", "r²SCAN single point with band energies (9 atoms, 480 k-points, bands at 264 k-points, spin-polarised): 39 s on 16 vCPUs (AMD EPYC).", "Together these used 81 vCPU-minutes."]}}